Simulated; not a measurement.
{"formula": "Mg4Ir2InSn", "space_group": "P-6m2", "property": "orbital make-up of the electronic states", "method": {"name": "r²SCAN, with Löwdin's projections of the states", "program": "our DFT code", "known_error": "In our tests on 61 crystals, our DFT code and VASP agreed within 0.05 eV on a centre and 1 point on a share nine times in ten, but another choice of orbitals often changes a share by 10 to 60% of itself, and typically moves a centre by 0.1 eV, or by 0.3 for an early metal's d and 0.7 for a metal's p."}, "notes": ["Our DFT code projects the states on free atoms' orbitals, made orthogonal by Löwdin's method, and our own script averages over energy, so counts and shares are approximate.", "A shell's centre is the mean energy of the middle 80% of its filled states, over all its element's atoms, and its marks are the means around their 10% and 90% points. Its count includes its share of the bonds, so a formally empty shell has one too.", "Energies are from the Fermi level, and states are counted down to −12 eV, or −17 for In 5s, In 5p, Sn 5s and Sn 5p. A shell may have gaps between its marks, so its centre is a mean and needn't be a level. Weight in a distant band can pull a mark far out, and the centre too.", "Densities of states are of both spins, and are converged to about 5%, except beside narrow peaks and in dips. Those at the Fermi level are averaged over about 0.1 eV, so beside a steep edge they take in its tail.", "The rest of the states lies in shells that aren't named, such as most elements' outer s, or in no orbital, as between the atoms. Most metals' empty p shells aren't projected on, so their neighbours' counts and shares take in part of that weight.", "These states are calculated without spin–orbit coupling, which would split In 5p, Ir 5d and Sn 5p."], "structure": {"cell": {"a": 4.578, "c": 8.459}, "sites": [["Mg", "2g", 0, 0, 0.3244], ["Mg", "2h", "1/3", "2/3", 0.1699], ["Ir", "1a", 0, 0, 0], ["Ir", "1d", "1/3", "2/3", 0.5], ["In", "1e", "2/3", "1/3", 0], ["Sn", "1f", "2/3", "1/3", 0.5]], "relaxed_in": "r²SCAN", "starting_structure": "a calculated one from the Open Quantum Materials Database"}, "values": {"filled_shells": {"Ir 5d": {"electrons_per_atom": 8.5, "centre_eV": -2.42, "lower_mark_eV": -4.0, "upper_mark_eV": -1.1}, "In 5s": {"electrons_per_atom": 1.4, "centre_eV": -6.03, "lower_mark_eV": -8.0, "upper_mark_eV": -2.3}, "In 5p": {"electrons_per_atom": 2.8, "centre_eV": -2.99, "lower_mark_eV": -5.6, "upper_mark_eV": -0.3}, "Sn 5s": {"electrons_per_atom": 1.6, "centre_eV": -8.03, "lower_mark_eV": -9.5, "upper_mark_eV": -3.3}, "Sn 5p": {"electrons_per_atom": 3.3, "centre_eV": -3.41, "lower_mark_eV": -5.7, "upper_mark_eV": -0.5}}, "states_at_the_fermi_level_per_eV_per_atom": 0.58, "mean_states_per_eV_per_atom_in_ranges_from_the_fermi_level": {"−1.5 to 0 eV": 0.48, "−0.3 to 0 eV": 0.53, "0 to 0.3 eV": 0.47, "0 to 1.5 eV": 0.25}, "shares_at_the_fermi_level_percent": {"Ir 5d": 29, "In 5p": 18, "Sn 5p": 16, "In 5s": 2, "Sn 5s": 1, "the rest": 34}, "states_at_the_fermi_level_per_eV_per_atom_of_its_element": {"Ir 5d": 0.68, "In 5s": 0.071, "In 5p": 0.85, "Sn 5s": 0.052, "Sn 5p": 0.77}}, "ground_state": {"method": "r²SCAN", "program": "our DFT code", "energy_above_hull_meV_per_atom": 12, "magnetic_order": "none"}, "notes_on_the_results": {"notes": ["Within 1.5 eV of the Fermi level the density of states, per eV and atom and averaged over about 0.1 eV, is highest (0.60) at −0.05 eV. Within 1.5 eV of the Fermi level it is lowest (0.17) at +0.70 eV."]}, "run_times": {"this_property": ["Our DFT code, r²SCAN single point with density of states (8 atoms, 405 k-points, 2,312-point k-mesh for the density of states): 50 s on 4 vCPUs (AMD EPYC)."]}}